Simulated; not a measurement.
{"formula": "V5Mo3", "space_group": "Cmmm", "property": "electric field gradients and quadrupole couplings", "method": {"name": "r²SCAN", "program": "our DFT code", "known_error": "In our tests on 74 crystals, 83 quadrupole couplings of various elements lay typically 10% from the measured ones, and within 25% four times in five, though small ones can be far off."}, "notes": ["The gradients are for atoms at rest. Vzz is the tensor's principal value of largest size. A coupling is the size of eQVzz/h, for the isotope's tabulated quadrupole moment Q (Stone, IAEA, INDC(NDS)-0833, 2021). A site's number counts its element's sites in the structure's order."], "caution": "Some of these results are doubtful; see the notes after them.", "values": {"sites": {"V1": {"Vzz_1e21_V_per_m2": 0.65, "asymmetry": 0.6, "Vzz_axis": "along a", "isotope": "51V", "quadrupole_coupling_size_MHz": 0.817, "highest_NQR_line_MHz": 0.169}, "V2": {"Vzz_1e21_V_per_m2": -0.5, "asymmetry": 0.18, "Vzz_axis": "at 37° to its shortest bond (to Mo)", "isotope": "51V", "quadrupole_coupling_size_MHz": 0.625, "highest_NQR_line_MHz": 0.133}, "V3": {"Vzz_1e21_V_per_m2": 0.26, "asymmetry": 0.9, "Vzz_axis": "along c", "isotope": "51V", "quadrupole_coupling_size_MHz": 0.321, "highest_NQR_line_MHz": 0.063}, "Mo1": {"Vzz_1e21_V_per_m2": -4.71, "asymmetry": 0.79, "isotope": "95Mo", "quadrupole_coupling_size_MHz": 2.5, "highest_NQR_line_MHz": 0.685}, "Mo2": {"Vzz_1e21_V_per_m2": 2.78, "asymmetry": 0.63, "isotope": "95Mo", "quadrupole_coupling_size_MHz": 1.48, "highest_NQR_line_MHz": 0.416}}}, "structure": {"cell": {"a": 8.413, "b": 8.798, "c": 3.046}, "sites": [["V", "2a", 0, 0, 0], ["V", "4e", 0.25, 0.25, 0], ["V", "4h", 0.2523, 0, 0.5], ["Mo", "2b", 0.5, 0, 0], ["Mo", "4j", 0, 0.2444, 0.5]], "relaxed_in": "r²SCAN", "starting_structure": "a calculated one from the Alexandria database"}, "ground_state": {"method": "r²SCAN", "program": "our DFT code", "energy_above_hull_meV_per_atom": 24, "magnetic_order": "none"}, "repeats": [{"of": "a calculation of field gradients", "report": ["Electric field gradients at V, by VASP in r²SCAN, for the crystal at rest. Vzz is the tensor's principal value of largest size, in 10²¹ V/m², and η its asymmetry. C_Q is the size of eQVzz/h, for ⁵¹V, which has spin 7/2 and Q = −52 mb. Every atom is held where it was in our DFT code's calculation of the field gradients.", "V1: Vzz = +0.71 along a and η = 0.56, so ⁵¹V has C_Q = 0.893 MHz and its highest NQR line at 0.185 MHz. A coarser mesh of k-points changes it by 7%.", "V2: Vzz = −0.52 at 37° to its shortest bond (to Mo) and η = 0.05, so ⁵¹V has C_Q = 0.658 MHz and its highest NQR line at 0.141 MHz.", "V3: Vzz = ±0.24 and η = 0.98, so ⁵¹V has C_Q = 0.308 MHz and its highest NQR line at 0.059 MHz. A coarser mesh of k-points changes it by 15%.", "Of these sites V1 counts, since its gradient is the largest.", "Vzz at other sites: Mo1 −4.91 (with η = 0.81, so of unsure sign), Mo2 +2.92.", "In our tests in r²SCAN, gradients of under 10²¹ V/m² differed between the two codes by 0.09 × 10²¹ or more at one site in ten.", "The number of sites follows from the structure, which the repeat holds, so it isn't checked."]}], "notes_on_the_results": {"notes": ["At V1, a coarser mesh of k-points changes the gradient by 7%.", "At V2, a coarser mesh of k-points changes the gradient by 5%.", "At V3, a coarser mesh of k-points changes the gradient by 14%.", "By Löwdin's projections, V1's d orbitals hold 3.96 electrons, and dxy + dx²−y² − (dxz + dyz)/2 − dz² is −0.07, with z along the axis of Vzz; V2's d orbitals hold 3.95 electrons, and dxy + dx²−y² − (dxz + dyz)/2 − dz² is −0.02, with z along the axis of Vzz; V3's d orbitals hold 3.95 electrons, and dxy + dx²−y² − (dxz + dyz)/2 − dz² is +0.02, with z along the axis of Vzz. These counts move charge from anions to cations, so they compare only between sites with like neighbours, and to about 0.03 electron. A positive imbalance makes Vzz more positive, but uneven p orbitals, which aren't counted, often outweigh it.", "At Mo1 and Mo2, a coarser mesh of k-points may change the gradient by up to a quarter, or by 0.04 × 10²¹ V/m² where it is small.", "Where the asymmetry is near 1, Vzz's sign and axis say little.", "The remaining notes are on the crystal's structure and ground state.", "Another structure of this formula, one from OQMD in space group P4/mmm, lies 12 meV per atom below the crystal."]}, "run_times": {"this_property": ["Our DFT code, r²SCAN single point with electric field gradients, 2 runs (8 atoms): 15 s (1,728 k-points) and 22 s (3,528 k-points) on 16 vCPUs (AMD EPYC).", "Our DFT code, r²SCAN single point (8 atoms, 768 k-points): 38 s on 4 vCPUs (AMD EPYC).", "Together these used 12 vCPU-minutes."]}}